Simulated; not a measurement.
{"formula": "IrSbS", "space_group": "Pbca", "property": "doping limits", "method": {"name": "r²SCAN supercells of the charged native defects, at one k-point, corrected for their size, and set against HSE06's band edges", "program": "VASP 6.6.1, with our DFT code for the band edges and the permittivity, and pydefect 0.10.1 for the correction", "known_error": "Where two crystals' limits differed by 0.75 eV or more, the one with the lower value had reached the higher measured carrier density in 26 of 26 p-type pairs, mostly against three oxides, and 36 of 47 n-type ones, and in wide gaps the limits can be too hopeful by 0.7 eV or more."}, "notes": ["The limits are from vacancies of Ir, Sb and S; interstitial Ir, Sb and S; the antisites Ir on Sb, Ir on S, Sb on Ir, Sb on S, S on Ir and S on Sb. Net charges are in brackets, with any spin. The elements' usual charges are no guide here, so each is taken with its electrons paired at growing charges of both signs, up to one that is too great for it, and beyond 4 only as far as its ions' full charges lead. Unpaired electrons are tried where one of those states has a level for them. A listed state needn't be the defect's stable one anywhere in the gap, and at a high charge may include carriers that the host traps beside it. A defect that rebuilds its bonds in a way that wasn't calculated may cost less, which would make a limit too hopeful. The supercell has 96 atoms, and its images lie 12.3 Å apart. There, at one mean-value k-point, away from Γ, VASP relaxed 177 defect structures with PBEsol, and then, with r²SCAN, each defect's best at each charge that it held. A relaxation stops, often at its first step in the second functional, once it is predicted to gain under 4 meV more in the first or 8 meV in the second, and that gain is counted. One that runs out of steps may have up to 50 meV left. The size correction (after Kumagai and Oba) uses a static permittivity of 17.3 to 19.3 by axis.", "A limit is the Fermi level at which the first of these native defects costs nothing, and says nothing of whether a dopant dissolves or is shallow.", "The remaining notes are on the crystal's structure and ground state.", "The gap in r²SCAN is typically 20 to 30% too narrow, by our tests."], "caution": "Some of these results are doubtful; see the notes after them.", "structure": {"cell": {"a": 6.074, "b": 6.159, "c": 12.189}, "sites": [["Ir", "8c", 0.0102, 0.1755, 0.1202], ["Sb", "8c", 0.118, 0.061, 0.3203], ["S", "8c", 0.1226, 0.6905, 0.5675]], "relaxed_in": "r²SCAN", "starting_structure": "a guess, made by putting other elements into another crystal's structure, and relaxing or resizing it with learned potentials"}, "values": {"host_band_gap_eV": 2.08, "p_type_limit_above_valence_band_eV": -0.48, "n_type_limit_below_conduction_band_eV": -0.37, "growth_for_these_limits": "the best for each doping"}, "ground_state": {"method": "r²SCAN", "program": "our DFT code", "energy_above_hull_meV_per_atom": 0, "magnetic_order": "none"}, "notes_on_the_results": {"notes": ["Aligned by the mean electrostatic potential, HSE06's valence-band top lies 0.47 eV below r²SCAN's, and its conduction-band bottom 0.20 eV above r²SCAN's, whose gap is 1.42 eV with the supercell's settings. These values leave out spin–orbit coupling, which hardly changes the ground state's gap. The chemical potentials are bounded by the crystal's competing phases, calculated in our DFT code with r²SCAN at 0 K. Any lower form of its own formula is ignored.", "p-type limit: −0.48 eV, counted from the valence-band top into the gap, and so inside the band. Only with the Fermi level there would S on Sb (+) cost nothing. This is in the growth that favours p-type doping most, with chemical potentials, counted from the elements at 0 K, of 0.00 eV for Ir, −0.65 eV for Sb and −1.10 eV for S, in equilibrium with elemental Ir and solid IrSb₂ from the Materials Project.", "In that growth, with the Fermi level at the valence-band top, the formation energies, in the order in which the donors would pin it, are 0.48 eV for S on Sb (+), 2.54 eV for interstitial Ir (4+, spin 1/2), 2.06 eV for interstitial Ir (3+), 2.83 eV for Sb on Ir (4+), 2.34 eV for Sb on Ir (3+, spin 1/2), 1.57 eV for Ir on Sb (2+, spin 1), 2.88 eV for Ir on Sb (3+, spin 1/2), 1.98 eV for Sb on Ir (2+), 3.13 eV for S on Ir (3+), 5.31 eV for interstitial Sb (5+), 3.28 eV for the Ir vacancy (3+), 4.38 eV for interstitial Sb (4+, spin 1/2), 3.43 eV for Ir on S (3+), 2.37 eV for S on Ir (2+, spin 1/2), 2.38 eV for the S vacancy (2+), 3.66 eV for the Sb vacancy (3+), 2.54 eV for interstitial Ir (2+, spin 1/2), 2.92 eV for the Ir vacancy (2+, spin 1/2), 4.38 eV for interstitial Sb (3+), 1.69 eV for Sb on S (+), 3.64 eV for interstitial S (2+), 1.83 eV for Ir on Sb (+, spin 1/2), 3.83 eV for the Sb vacancy (2+, spin 1/2), 1.98 eV for Ir on S (+, spin 1), 2.25 eV for the S vacancy (+, spin 1/2), 2.72 eV for the Ir vacancy (+), 2.78 eV for S on Ir (+), 5.59 eV for interstitial Sb (2+, spin 1/2), 3.10 eV for Sb on Ir (+, spin 1/2), 3.22 eV for interstitial Ir (+), 3.38 eV for the Sb vacancy (+, spin 1), 4.34 eV for interstitial S (+, spin 1/2) and 5.54 eV for interstitial Sb (+). Where a defect costs more at a greater charge, by these energies it never takes that charge with the Fermi level in the gap. S on Sb (+) has 3 Ir at 2.39 to 2.49 Å and 1 S at 2.55 Å, where Sb had 1 S at 2.52 Å and 3 Ir at 2.59 to 2.62 Å.", "n-type limit: −0.37 eV, counted from the conduction-band bottom into the gap, and so inside the band. Only with the Fermi level there would the Ir vacancy (3−) and Sb on S (−) cost nothing. This is in the growth that favours n-type doping most, with chemical potentials, counted from the elements at 0 K, of 0.00 eV for Ir, −0.81 eV for Sb and −0.94 eV for S, in equilibrium with elemental Ir.", "In that growth, with the Fermi level at the conduction-band bottom, the formation energies, in the order in which the acceptors would pin it, are 1.10 eV for the Ir vacancy (3−), 0.37 eV for Sb on S (−), 1.18 eV for S on Sb (2−, spin 1/2), 3.13 eV for the Sb vacancy (5−), 2.88 eV for the Sb vacancy (4−, spin 1/2), 2.18 eV for the Sb vacancy (3−, spin 1), 1.47 eV for the Ir vacancy (2−, spin 1/2), 2.20 eV for the S vacancy (3−, spin 1/2), 1.76 eV for Ir on Sb (2−, spin 1), 1.01 eV for S on Sb (−), 2.07 eV for the S vacancy (2−), 2.28 eV for the Sb vacancy (2−, spin 3/2), 1.45 eV for Ir on S (−), 4.96 eV for interstitial Ir (3−), 1.77 eV for Ir on Sb (−, spin 1/2), 5.32 eV for S on Ir (3−), 2.10 eV for the S vacancy (−, spin 1/2), 2.13 eV for the Ir vacancy (−), 4.78 eV for S on Ir (2−, spin 1/2), 2.84 eV for the Sb vacancy (−), 8.90 eV for interstitial Sb (3−), 6.29 eV for interstitial S (2−), 4.23 eV for interstitial Ir (−), 8.58 eV for interstitial Sb (2−, spin 1/2), 4.60 eV for S on Ir (−), 6.11 eV for interstitial S (−, spin 1/2) and 6.18 eV for interstitial Sb (−). Where a defect costs more at a greater charge, by these energies it never takes that charge with the Fermi level in the gap. Around the Ir vacancy (3−), its 3 nearest S (at first 2.43 to 2.46 Å away) move about 0.05 Å outwards, and its 3 nearest Sb (at first 2.59 to 2.62 Å away) move about 0.15 Å inwards.", "The S vacancy (4+), the S vacancy (3+), interstitial S (4+), interstitial S (3+), Ir on Sb (4+), Ir on S (5+), Ir on S (2+), Ir on S (4+), Sb on S (3+), Sb on S (2+), S on Sb (3+) and S on Sb (2+) are left out, since each doesn't hold that charge here, and takes electrons from the valence band or from distant atoms. The S vacancy (4−), interstitial Ir (2−), interstitial S (4−), interstitial S (3−), Ir on Sb (4−), Ir on Sb (3−), Ir on S (3−), Ir on S (2−), Sb on Ir (2−), Sb on Ir (−), Sb on S (3−), Sb on S (2−), S on Ir (5−), S on Ir (4−) and S on Sb (3−) are left out, since each doesn't hold that charge here, and gives electrons to the conduction band or to distant atoms. Whether a defect holds a charge was tested only in PBEsol or r²SCAN, so a state that is left out might be held with the Fermi level between r²SCAN's band edge and HSE06's. Both limits lie beyond r²SCAN's own band edges, so such a state could pin the Fermi level sooner. A hole or an electron in a wide orbital that is made of a band's own states is taken to move with that band's edge from r²SCAN to HSE06. The formation energies above include that change, which is 0.93 eV for the Ir vacancy (3+), 0.47 eV for the Ir vacancy (2+, spin 1/2), 0.93 eV for the Sb vacancy (3+), 0.93 eV for the Sb vacancy (2+, spin 1/2), 0.93 eV for the S vacancy (2+), 0.47 eV for the S vacancy (+, spin 1/2), 0.47 eV for interstitial Ir (4+, spin 1/2), 0.93 eV for interstitial Sb (5+), 0.47 eV for interstitial Sb (2+, spin 1/2), 1.40 eV for Ir on Sb (3+, spin 1/2), 0.93 eV for Ir on S (3+), 0.93 eV for Sb on Ir (4+), 0.47 eV for Sb on Ir (3+, spin 1/2), 0.93 eV for Sb on S (+), 0.93 eV for S on Ir (3+), 0.20 eV for the Sb vacancy (3−, spin 1), 0.39 eV for the Sb vacancy (5−), 0.59 eV for the Sb vacancy (4−, spin 1/2), 0.39 eV for the S vacancy (2−), 0.20 eV for the S vacancy (−, spin 1/2), 0.59 eV for the S vacancy (3−, spin 1/2), 0.79 eV for interstitial Ir (3−), 0.79 eV for interstitial Sb (3−), 0.59 eV for interstitial Sb (2−, spin 1/2), 0.39 eV for interstitial S (2−), 0.20 eV for interstitial S (−, spin 1/2), 0.39 eV for S on Ir (−), 0.79 eV for S on Ir (3−), 0.20 eV for S on Ir (2−, spin 1/2) and 0.20 eV for S on Sb (2−, spin 1/2).", "Another form of this crystal is 4 meV per atom lower, so this one may be unstable to a distortion that this supercell can't hold."]}, "run_times": {"this_property": ["Our DFT code, r²SCAN single point (24 atoms, 24 k-points): 16 s on 4 vCPUs (AMD EPYC).", "Our DFT code, HSE06 single point with band energies (24 atoms, 75 k-points, bands at 6 k-points): 7.0 min on 32 vCPUs (AMD EPYC).", "Our DFT code, r²SCAN single point with band energies (24 atoms, 75 k-points, bands at 4 k-points): 9 s on 16 vCPUs (AMD EPYC).", "Our DFT code, r²SCAN DFPT Γ-point phonons, permittivity and Born charges with their ground state (24 atoms, 48 k-points, further k-points of its own for the field's response): 2.7 min on 16 vCPUs (AMD EPYC).", "pydefect, finite-size charge corrections, 250 runs: 1 to 4 s each on 4 vCPUs, summing to 9.9 min.", "Its runs, timed or not, include those on the perfect crystal, and any on an element, but not those behind its hull of competing phases."]}}